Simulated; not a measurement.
{"formula": "BaSn2S5", "space_group": "Pccn", "property": "pair of antisites", "of": {"defect": "Ba and Sn on each other's sites", "ends_as": "another defect, in which an exchanged atom lies far from the site that it was given", "charge": 0}, "method": {"name": "r²SCAN+rVV10 supercell, relaxed in a fixed cell", "program": "dft", "known_error": "It wasn't checked against measurement; in our tests larger cells changed it by up to 0.52 eV, and may change it by more where the two atoms aren't neighbours or leave their sites."}, "notes": ["Two nearby atoms of unlike elements, from among Ba and Sn, were exchanged in a supercell of 64 atoms that repeats every 12.6 Å, and all atoms were relaxed in the fixed cell.", "Only the neutral defect was calculated, though in a crystal with a gap a charged one may cost less.", "The values leave out spin–orbit coupling.", "The remaining notes are on the crystal's structure and ground state.", "The gap in r²SCAN+rVV10 is typically 20 to 30% too narrow, by our tests."], "caution": "Some of these results are doubtful; see the notes after them.", "structure": {"cell": {"a": 6.673, "b": 10.693, "c": 11.352}, "sites": [["Ba", "4c", 0.25, 0.25, 0.1979], ["Sn", "8e", 0.2463, 0.5597, 0.4716], ["S", "4d", 0.25, 0.75, 0.3438], ["S", "8e", 0.0499, 0.5287, 0.6505], ["S", "8e", 0.0708, 0.1357, 0.4364]], "relaxed_in": "r²SCAN+rVV10", "starting_structure": "a measured one from the Crystallography Open Database"}, "values": {"energy_to_exchange_two_nearby_atoms_eV": 3.36}, "ground_state": {"method": "r²SCAN+rVV10", "program": "dft", "energy_above_hull_meV_per_atom": 6, "magnetic_order": "none"}, "notes_on_the_results": {"notes": ["The cheapest pair is Ba–Sn (4.38 Å), whose exchange takes 3.36 eV.", "The exchanged Ba ends 1.5 Å from the site that it was given, so the energy is that of what the swap turns into, and not of a plain pair of antisites. The distances that shorten by 0.4 Å or more, to under 3.6 Å, are 1 S–S from 3.42 to 2.04 Å, 1 Ba–S from 4.02 to 3.15 Å, 1 Ba–Sn from 4.07 to 3.56 Å, 1 Ba–S from 4.69 to 3.30 Å, 1 S–Sn from 3.37 to 2.64 Å, 1 S–Sn from 3.20 to 2.72 Å and 7 more, which may include new bonds. In all, 1 Sn, 1 Ba and 3 S move by 0.7 to 1.5 Å.", "The crystal's gap in r²SCAN+rVV10 is 1.97 eV, and the swap leaves 4.0 electrons in it, about 0.4 eV above the valence band. Further filled levels lie up to about 0.1 eV above the valence band.", "A learned potential (PET-OMat) gave DFT its first guesses, and found no other low minimum by pushing the atoms around this pair, leaving aside any in which it goes back. Also relaxed: Ba–Sn (4.34 Å) from its first guess, 0.01 eV higher; Ba–Sn (4.19 Å), 0.30 eV higher; Ba–Sn (4.54 Å), 0.37 eV higher; Ba–Sn (4.34 Å) from a pushed guess, 0.40 eV higher."]}, "run_times": {"this_property": ["The learned potential PET-OMat, relaxations of a supercell with an antisite pair (64 atoms, 4 defect positions): 69 s on 16 vCPUs (Intel Xeon).", "r²SCAN+rVV10 relaxation in a fixed cell, 6 runs (64 atoms, 4 k-points): from 32 s (6 steps) to 62 s (13 steps) on 16 vCPUs (AMD EPYC), summing to 3.9 min.", "r²SCAN+rVV10 single point, 13 runs: from 16 s (32 atoms, 32 k-points) to 55 s (64 atoms, 16 k-points) on 16 vCPUs (AMD EPYC), summing to 6.5 min.", "r²SCAN+rVV10 single point (32 atoms, 8 k-points): 18 s on 4 vCPUs (AMD EPYC).", "Together these used 3.1 vCPU-hours.", "Its runs, timed or not, include those on the perfect crystal."]}}